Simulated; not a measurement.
{"formula": "Hg4TeSe2S", "space_group": "I-42m", "property": "optical response and colour of a metal", "method": {"name": "r²SCAN+rVV10", "program": "dft", "known_error": "In our tests on 21 metals, its reflectance near 633 nm missed the measured one by 4 percentage points in the median, but by 19 to 28 in copper, TiN and AuAl₂, and in an earlier test by 38 in VN."}, "notes": ["The spectrum is that of independent particles, without local fields or spin–orbit coupling. The free electrons' damping isn't calculated, but taken as 0.1 eV. The transitions between bands are smeared by 0.1 eV, and their lifetimes, which would smooth peaks and dips, are left out.", "A reflectance is a flat surface's at normal incidence, and the colour is that of its mirror reflection in daylight. They and ε are means over polarisations. The film is free-standing and has that mean ε, and the sunlight is AM1.5G. The sphere is far smaller than the wavelength, and a value for a range is a mean over photon energy."], "caution": "Some of these results are doubtful; see the notes after them.", "structure": {"cell": {"a": 6.181, "c": 12.323}, "sites": [["Hg", "8i", 0.2331, 0.2331, 0.374], ["Te", "2a", 0, 0, 0], ["Se", "4d", 0, 0.5, 0.25], ["S", "2b", 0, 0, 0.5]], "relaxed_in": "r²SCAN+rVV10", "starting_structure": "a calculated one from the Alexandria database"}, "values": {"unscreened_plasma_energy_of_free_electrons_eV": null, "polarisation_of_plasmon_and_onset": "none, as they are those of the mean ε", "lowest_plasmon_eV": null, "interband_onset_eV": null, "reflectance_percent": {"450 nm": 32, "550 nm": 36, "633 nm": 34, "650 nm": 33}, "permittivity_at_633_nm": {"ε1": 11, "ε2": 6.5}, "interband_ε2": {"0.5 eV": 4.5, "0.75 eV": 4.3, "1 eV": 4.2, "1.25 eV": 4.2, "1.5 eV": 4.5, "2 eV": 7.0, "3 eV": 6.9, "5 eV": 7.4}, "colour_CIELAB": {"L*": 66, "a*": -3, "b*": 4, "C*": 5}, "sunlight_absorbed_by_an_opaque_piece_percent": 68, "daylight_through_a_10_nm_film_percent": 42, "width_of_hyperbolic_range_eV": 0.0, "absorption_of_a_small_sphere_in_water_um2_per_um3": {"400 to 700 nm": 12, "700 to 1350 nm": 3.0}, "mean_interband_ε2_from_800_to_2500_nm": 4.3}, "ground_state": {"method": "r²SCAN+rVV10", "program": "dft", "energy_above_hull_meV_per_atom": 30, "magnetic_order": "none"}, "notes_on_the_results": {"notes": ["In this method it is a semimetal, whose few free carriers depend on how the Fermi level is smeared. Their plasma energy comes out about 0.2 eV, which is too rough to count as a value, and the plasmon gets none either.", "Up to 8 eV, the mean ε₂ of the transitions between bands has local peaks of 9.3 at 2.3 eV, 9.4 at 5.2 eV and 8.4 at 6.8 eV. It is already over 1 at 0.3 eV, the lowest energy that is looked at, so no onset is given.", "The absorption of a small sphere of it in water has no strong, clear peak between 0.5 and 5 eV, but rises to 30 μm² per μm³ by 5 eV. The sphere's plasmon needs ε₁ near −3.5 and a small ε₂.", "From 6.79 eV to 6.86 eV, ε₁ is negative for one polarisation and positive for another. But to count as hyperbolic it has to be larger in size than ε₂ in both, and no such range is 0.05 eV wide. Within that stretch it comes nearest at 6.82 eV, where ε is 0.43 + 8.1i across c and −0.36 + 8.2i along c.", "The remaining notes are on the crystal's structure and ground state.", "The ground state's bands, in r²SCAN+rVV10, touch or overlap only slightly, and that functional can close a real gap."]}, "run_times": {"this_property": ["r²SCAN+rVV10 single point with independent-particle optics (8 atoms, 245 k-points, 64 empty bands): 42 min on 4 vCPUs (AMD EPYC)."]}}